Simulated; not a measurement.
{"formula": "CsKNbF6", "space_group": "P-31c", "property": "magnetic ground state among collinear orders", "method": {"name": "r²SCAN", "program": "dft", "known_error": "On insulators without a U in our tests, it told rightly whether a magnet has a net moment or is an antiferromagnet in 124 of 135, missed measured ordered moments by 0.4 μB on average, and gave an order to 9 of 22 that really have none. Its competing phases and elements may have used any of our builds. Put on one zero, their energies agreed within 0.13 meV per atom in nine of ten, but about one magnetic run in fifty ended in another state."}, "notes": ["The moments are spins alone, and a site's is that within a sphere whose radius is about 0.4 of its atom's shortest bond. That holds only a third to three quarters of a 4d or 5d ion's spin.", "This is the lowest state found from seven collinear starts."], "caution": "Some of these results are doubtful; see the notes after them.", "values": {"magnetic_order": "ferromagnetic", "kind_of_order_is_decided_in_this_method": false, "net_moment_μB_per_formula_unit": 1.0, "magnetisation_T": 0.058, "site_moments_μB": {"Nb": 0.49}}, "structure": {"cell": {"a": 6.545, "c": 10.903}, "sites": [["Cs", "2b", 0, 0, 0], ["K", "2c", "1/3", "2/3", 0.25], ["Nb", "2d", "2/3", "1/3", 0.25], ["F", "12i", 0.0709, 0.4114, 0.6547]], "relaxed_in": "r²SCAN", "starting_structure": "a calculated one from the Alexandria database"}, "ground_state": {"method": "r²SCAN", "program": "dft", "energy_above_hull_meV_per_atom": 43}, "notes_on_the_results": {"notes": ["The lowest orders that were compared lie within 1 meV per magnetic atom of each other, so in this method the crystal would order only below about 10 K, if at all, unless other pairs of spins couple more strongly.", "The magnetic order is undecided, since the lowest states are too close to rank with confidence. One of them has opposed spins and no net moment, and the values are for another.", "Without a U, the gap in r²SCAN of a compound with moments on an open d shell can be several times too narrow."]}}